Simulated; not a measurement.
{"material": "amorphous Hf₅₈Al₂₁Sc₁₃Ta₈ oxide", "family": "amorphous high-κ oxides", "design": {"base": "Hf", "second": "Sc", "second_percent": 13, "third": "Ta", "third_percent": 8, "fourth": "Al", "fourth_percent": 21, "nitrogen": 0}, "nominal_atomic_percent": {"Al": 7.32, "Hf": 20.21, "O": 65.16, "Sc": 4.53, "Ta": 2.79}, "method": "One cell of this glass, which learned potentials quenched from the melt and DFT then relaxed. One cell's values scatter about the glass's. Springs kept the hot anions from pairing. So fast a quench leaves more disorder than a real glass has, and the composition may really crystallise or unmix. VASP then calculated the cells in r²SCAN+rVV10 at one k-point, without spin. A cell counts as relaxed if no force is over 0.15 eV/Å. A learned potential proposes how the ions follow a strain or a field, and directions in which it slides are pinned. That can leave one cell's modulus a fifth too high. The moduli are Voigt's averages, an upper bound. Neighbours are counted within 1.32 times the cation's usual distance to its three nearest anions, and their means are over the cations. The mean bond length averages each kind of bond's median. The formation energy is from the elements' crystals and molecules, whose runs had their own cutoff and k-meshes, with no correction. The electrons' responses are plain r²SCAN's. The spectrum is of independent electrons on a finer mesh, with the empty bands raised by HSE06's shift. Tauc's line is fitted where α is 30,000 to 200,000 per cm, and no gap is given where it ends well below the cells' lowest transitions. The index is at 633 nm, from ε∞ in a finite field, with that spectrum's dispersion.", "check_against_measurements": {"summary": "Against measurements on dense films and bulk glasses of oxides and oxynitrides, this method's mean error, and its root-mean-square error in a change, were: density 1% low and 5% (45 cases); Young's modulus 18% low and 21% (29 cases); index 1% high and 3% (34 cases); dielectric constant κ 3% low and 37% (76 cases); Tauc gap 13% low and 23% (31 cases, and 1 with no value). Over amorphous materials of all sorts, they were 1% high and 2% for 50 bond lengths, and 1% high and 13% for 53 coordination numbers. No formation energy or thermal conductivity was compared.", "properties": {"density": {"bar": "met", "least_change_taken_as_resolved": "12%"}, "Young's modulus": {"bar": "missed, with an error in a change of 21% (23% among films), against a bar of 11% and 64% for predicting no change", "least_change_taken_as_resolved": "26%"}, "refractive index": {"bar": "missed, with an error in a change of 4.1% among films, against a bar of 3.5% and 19% for predicting no change", "least_change_taken_as_resolved": "7%"}, "dielectric constant κ": {"bar": "missed, with an error in a change of 37% (45% among films), against a bar of 15% and 90% for predicting no change", "least_change_taken_as_resolved": "57%"}, "Tauc gap": {"bar": "missed, with an error in a change of 23%, against a bar of 9% and 39% for predicting no change", "least_change_taken_as_resolved": "26%"}, "mean bond length": {"bar": "missed, with an error in a change of 2.7% among films, against a bar of 2% and 22% for predicting no change", "least_change_taken_as_resolved": "4%"}, "mean coordination number": {"bar": "missed, with an error in a change of 13% (15% among films), against a bar of 10% and 69% for predicting no change", "least_change_taken_as_resolved": "17%"}}}, "atoms_in_the_cell": {"Al": 8, "Hf": 20, "O": 67, "Sc": 5, "Ta": 3}, "density_g_per_cm3": 7.711, "youngs_modulus_gpa": 150.264, "mean_coordination": 6.056, "mean_bond_length_angstrom": 2.055, "formation_energy_ev_per_atom": -3.566, "static_dielectric_constant": 19.719, "refractive_index": 2.046, "tauc_gap_ev": 5.287, "bulk_modulus_gpa": 113.494, "shear_modulus_gpa": 58.727, "electronic_dielectric_constant": 4.065, "hse06_gap_between_levels_at_gamma_ev": 5.197, "failures": [], "structure_from_the_learned_potential": {"cubic_cell_side_angstrom": 10.689, "positions_angstrom": {"Al": [[6.927, 9.938, 7.325], [8.501, 8.424, 2.511], [5.258, 5.825, 9.39], [6.501, 1.688, 6.549], [3.314, 2.942, 9.301], [1.351, 1.303, 5.085], [0.46, 9.404, 5.72], [4.278, 5.778, 4.154]], "Hf": [[8.007, 3.882, 9.087], [2.234, 5.622, 10.57], [5.004, 2.247, 3.964], [8.747, 10.637, 10.019], [9.677, 5.471, 0.933], [2.529, 6.649, 6.818], [2.957, 3.444, 6.256], [7.627, 7.598, 9.704], [3.535, 0.128, 6.809], [6.064, 4.605, 6.468], [10.676, 8.379, 8.709], [5.735, 9.631, 4.198], [8.654, 0.504, 4.604], [9.965, 1.573, 7.48], [0.764, 6.653, 3.773], [5.05, 3.704, 0.886], [10.225, 4.267, 5.927], [0.381, 2.589, 10.385], [7.928, 2.232, 1.345], [8.427, 7.436, 5.902]], "O": [[8.727, 1.768, 9.045], [4.106, 2.112, 10.605], [9.298, 2.423, 5.57], [5.052, 2.816, 6.077], [1.491, 0.021, 6.423], [6.488, 0.995, 4.822], [8.885, 7.477, 7.938], [1.816, 3.878, 9.586], [7.876, 7.2, 3.826], [1.257, 2.088, 3.504], [2.791, 6.692, 8.806], [0.449, 6.626, 10.478], [0.926, 4.631, 3.837], [5.469, 5.564, 2.772], [1.479, 5.036, 6.602], [6.206, 2.673, 2.256], [1.171, 8.546, 4.401], [8.043, 5.272, 5.692], [5.898, 5.564, 0.334], [3.167, 1.566, 5.163], [9.29, 3.51, 0.186], [9.747, 3.833, 7.82], [9.399, 9.128, 5.585], [7.642, 9.753, 3.457], [4.163, 9.903, 0.115], [10.11, 0.928, 0.502], [8.331, 4.744, 2.383], [3.231, 4.735, 1.45], [3.94, 9.63, 5.226], [7.331, 9.511, 8.951], [3.571, 9.148, 7.922], [1.967, 10.101, 2.068], [5.55, 0.371, 7.298], [4.06, 5.12, 6.904], [9.983, 6.982, 2.297], [6.755, 8.759, 6.035], [6.614, 5.449, 8.298], [4.715, 0.297, 3.03], [1.02, 8.07, 6.994], [8.052, 0.549, 6.717], [4.868, 8.21, 3.07], [4.197, 4.463, 9.607], [8.998, 1.57, 2.928], [3.737, 2.551, 2.391], [1.651, 2.043, 1.143], [0.758, 4.457, 1.214], [2.915, 6.747, 4.716], [3.623, 7.143, 0.389], [0.767, 1.647, 8.765], [1.602, 8.945, 9.97], [7.395, 7.888, 1.107], [0.003, 0.234, 4.54], [10.058, 10.185, 8.25], [6.557, 3.716, 4.487], [10.188, 6.362, 5.342], [0.983, 2.676, 6.165], [8.529, 5.771, 10.03], [3.279, 2.108, 7.786], [5.701, 6.134, 5.149], [5.517, 7.606, 9.467], [9.415, 8.651, 10.338], [9.923, 9.483, 2.169], [7.421, 0.516, 0.632], [6.759, 3.183, 10.48], [3.548, 4.106, 4.266], [7.087, 3.08, 7.449], [1.911, 7.353, 2.245]], "Sc": [[5.44, 7.2, 1.372], [3.496, 0.728, 1.358], [0.619, 8.439, 1.145], [2.886, 8.818, 3.419], [0.218, 0.597, 2.355]], "Ta": [[2.004, 3.561, 2.557], [7.187, 5.347, 3.751], [3.514, 8.585, 9.73]]}}, "structure_relaxed_by_dft": {"cubic_cell_side_angstrom": 10.66, "positions_angstrom": {"Al": [[6.894, 9.905, 7.313], [8.476, 8.389, 2.509], [5.239, 5.809, 9.345], [6.478, 1.684, 6.541], [3.294, 2.943, 9.28], [1.353, 1.298, 5.07], [0.449, 9.37, 5.703], [4.266, 5.772, 4.124]], "Hf": [[8.016, 3.879, 9.055], [2.22, 5.625, 10.564], [4.992, 2.231, 3.953], [8.725, 10.6, 9.994], [9.647, 5.473, 0.928], [2.541, 6.661, 6.796], [2.949, 3.453, 6.241], [7.591, 7.566, 9.667], [3.514, 0.13, 6.791], [6.051, 4.589, 6.458], [10.655, 8.321, 8.701], [5.715, 9.586, 4.191], [8.622, 0.493, 4.602], [9.979, 1.529, 7.452], [0.755, 6.634, 3.763], [5.056, 3.7, 0.88], [10.209, 4.256, 5.915], [0.364, 2.574, 10.327], [7.92, 2.238, 1.337], [8.396, 7.412, 5.894]], "O": [[8.759, 1.778, 9.036], [4.095, 2.116, 10.578], [9.28, 2.403, 5.569], [5.038, 2.81, 6.071], [1.463, 0.028, 6.421], [6.454, 0.971, 4.82], [8.855, 7.448, 7.913], [1.803, 3.879, 9.573], [7.846, 7.173, 3.818], [1.277, 2.067, 3.494], [2.742, 6.673, 8.792], [0.428, 6.632, 10.429], [0.913, 4.606, 3.844], [5.457, 5.522, 2.749], [1.484, 5.043, 6.58], [6.197, 2.661, 2.255], [1.156, 8.532, 4.367], [8.02, 5.258, 5.678], [5.896, 5.571, 0.314], [3.168, 1.554, 5.156], [9.27, 3.522, 0.189], [9.754, 3.837, 7.816], [9.359, 9.108, 5.567], [7.611, 9.714, 3.446], [4.156, 9.878, 0.098], [10.073, 0.936, 0.514], [8.312, 4.716, 2.367], [3.231, 4.728, 1.461], [3.913, 9.599, 5.205], [7.307, 9.482, 8.933], [3.533, 9.074, 7.85], [1.948, 10.076, 2.045], [5.518, 0.365, 7.286], [4.056, 5.132, 6.894], [9.94, 6.983, 2.298], [6.718, 8.731, 6.021], [6.61, 5.439, 8.276], [4.686, 0.274, 3.016], [1.0, 8.047, 6.959], [8.02, 0.541, 6.715], [4.842, 8.152, 3.076], [4.18, 4.458, 9.588], [8.971, 1.565, 2.93], [3.734, 2.545, 2.384], [1.645, 2.063, 1.129], [0.755, 4.48, 1.224], [2.893, 6.725, 4.691], [3.629, 7.127, 0.385], [0.814, 1.61, 8.739], [1.6, 8.929, 9.94], [7.375, 7.855, 1.102], [0.005, 0.233, 4.531], [10.032, 10.143, 8.24], [6.554, 3.682, 4.497], [10.158, 6.354, 5.332], [0.986, 2.672, 6.148], [8.516, 5.759, 9.989], [3.275, 2.112, 7.764], [5.687, 6.108, 5.124], [5.478, 7.593, 9.383], [9.384, 8.626, 10.314], [9.882, 9.471, 2.171], [7.394, 0.52, 0.632], [6.752, 3.182, 10.449], [3.544, 4.098, 4.259], [7.083, 3.067, 7.433], [1.898, 7.322, 2.218]], "Sc": [[5.427, 7.184, 1.377], [3.487, 0.725, 1.346], [0.611, 8.445, 1.139], [2.873, 8.809, 3.396], [0.208, 0.614, 2.36]], "Ta": [[1.997, 3.555, 2.542], [7.167, 5.313, 3.744], [3.513, 8.551, 9.682]]}}, "run_times": ["melt and quench on the learned potential PET-MAD-S 1.6 (with VASP's single points, to correct its pressure), 6 runs (98 to 103 atoms): 3,973 to 4,304 s each on 4 vCPUs (Intel Xeon).", "r²SCAN+rVV10 relaxation in VASP, 6 runs (98 to 103 atoms): 418 to 1,370 s each on 16 vCPUs (AMD EPYC).", "r²SCAN response to a field in VASP, 4 runs (98 to 103 atoms): 975 to 2,135 s each on 16 vCPUs (AMD EPYC, Intel Xeon).", "r²SCAN+rVV10 force constants in VASP, 4 runs (98 to 103 atoms): 607 to 1,016 s each on 16 vCPUs (AMD EPYC, Intel Xeon).", "r²SCAN+rVV10 elastic constants in VASP, 6 runs (98 to 103 atoms): 890 to 2,615 s each on 16 vCPUs (AMD EPYC, Intel Xeon).", "HSE06 levels in VASP, 4 runs (98 to 103 atoms): 173 to 333 s each on 16 vCPUs (Intel Xeon).", "r²SCAN optical spectrum in VASP, 4 runs (98 to 103 atoms): 607 to 878 s each on 16 vCPUs (AMD EPYC, Intel Xeon)."]}